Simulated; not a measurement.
{"conductor": "Ta2Si (CuAl2 type)", "space_group": "I4/mcm (140)", "shape": "a free-standing wire along [001]", "atoms_in_the_bare_cut's_repeat": "Ta12Si6", "nominal_diameter_nm_at_r²SCAN's_lattice": 0.85, "series": ["The wires of Ta2Si (CuAl2 type) along [001]", "Conductors' bare wires of about 0.8 nm in diameter"], "about": "The ballistic conductance counts the channels that are open along the current, with the atoms at rest. It's the most that this perfect periodic structure could pass, with ideal contacts, and isn't a resistivity: a real line conducts far less once it's longer than a mean free path, and roughness can scatter its surface's states most.", "method": "Plane-wave PAW DFT in VASP, in r²SCAN, PBEsol, RPBE and PBEsol+SOC, at 450 eV, with the datasets Si and Ta_pv, about 11 Å of vacuum and no dipole correction. The structure is r²SCAN's, and in PBEsol and RPBE it's scaled evenly to that method's own bulk volume, without being relaxed again. PBEsol+SOC adds spin–orbit coupling to PBEsol's converged potential, without further self-consistency. The self-consistent run, which gives the work function, has a Gaussian smearing of 0.06 eV, and k-points that span 60 Å or more. In its fixed potential we took the bands and their slopes at 39 k-points in r²SCAN, on a mesh that is 3 times as fine near the Fermi level. Our own script then continued each level linearly across its cell of that mesh, found the chemical potential at 300 K, and averaged the number of open channels over the electrons' energies. The bulk's values are calculated likewise, along the same direction. The nominal diameter and cross-section are those of a cylinder that holds the conductor's atoms at the bulk's mean volume for an atom. The excess energy is at 0 K, over as much of the bulk crystal as its atoms make. 1 fΩ m² is 10⁻¹⁵ Ω m², and one quantum is 77.5 µS.", "structure_found_by": "Of the round cuts of about this diameter through the crystal, we took the one that breaks the fewest bonds for its girth and keeps near the formula, by a count of bonds and not by DFT. It keeps r²SCAN's bulk lattice along its axis, in the shortest repeat. PBEsol relaxed all its atoms, both as cut and from a shaken start with no symmetry. The shaken one ended no lower, to within 7 meV, so r²SCAN then relaxed the other. Longer repeats and other packings weren't searched, so it needn't be the lowest form, and a real wire might reconstruct or break up. r²SCAN's relaxation has 0.1 eV of smearing, and k-points that span 80 Å or more. With those it also tried a start with parallel moments and one with mixed signs. The cell is 0.038 eV lower with moments, so it was relaxed again with them, and the other methods start from those. Each method's final run also started from larger moments, whose state is taken, with no further relaxation, if it's over 3 meV lower. r²SCAN was also searched again with its final run's settings, from parallel and mixed moments, and the lowest settled state is taken if it's over 3 meV lower, in that method alone and with no further relaxation. Another magnetic order may be lower still.", "tests": "Our sums gave free electrons' exact conductance within 1% in one, two and three dimensions, but they can miscount at a node or a small gap, usually upwards, unless the mesh there is very fine. Several metals' bulk conductances are within about 1% of those that a second code, our DFT code, gave by another method, and CoSi's and CuAl2's within 3%. A finer mesh moved most tested bulks' by at most about 1%. In six wires, of Cu, Ru, Mo, NiAl, CoSi and NbAs, a cutoff of 600 eV, 5 Å more vacuum or denser k-points in the self-consistent run moved r²SCAN's conductance by at most 1.3%, its excess energy by 0.2% and its work function by 0.09 eV (2%). Two other settings matter more. ", "lab_check": "The conductance hasn't been checked against measurements. The work functions missed our check, on 24 clean faces of ten elements, in films of 1.5 nm or more, against Derry, Kern and Worth's recommended values (as arXiv:1902.07811 quotes them). On average r²SCAN's were 0.28 eV (5.9%) off, PBEsol's 0.20 eV (4.2%) and RPBE's 0.41 eV (8.7%), mostly too low, where our mark was 5%. Their changes between faces were 38 to 43% off, against a mark of 35%, though about 89% had the right sign.", "doubts": ["Some of these results are doubtful; see the notes after them."], "results": {"r²SCAN": {"ballistic_conductance_along": {"[001]": {"in_quanta_of_2e2_over_h": 2.63, "per_area_of_the_cross_section_per_fOhm_m2": 0.356, "the_bulk's_per_fOhm_m2": 0.518, "over_the_bulk's": 0.687, "quanta_with_the_chemical_potential_shifted_by_eV": {"-0.2": 3.43, "-0.1": 2.66, "+0.1": 2.6, "+0.2": 2.54}, "percent_in_the_up_spin": 22, "conductivity_over_the_bulk's_if_all_states_had_one_lifetime": 0.39}}, "density_of_states_at_the_chemical_potential_per_eV_and_atom_of_the_conductor": 0.501, "the_bulk's_density_of_states": 0.48, "work_function_eV": 3.86, "excess_energy_eV_per_atom": 1.537, "excess_energy_per_nominal_surface_J_m2": 3.27, "moments_in_the_atoms'_spheres_muB": {"least": -0.13, "most": 0.34, "sum": 0.65}}, "PBEsol": {"lengths_scaled_by": 0.9956, "ballistic_conductance_along": {"[001]": {"in_quanta_of_2e2_over_h": 2.05, "per_area_of_the_cross_section_per_fOhm_m2": 0.281, "the_bulk's_per_fOhm_m2": 0.501, "over_the_bulk's": 0.561, "quanta_with_the_chemical_potential_shifted_by_eV": {"-0.2": 2.74, "-0.1": 3.35, "+0.1": 2.42, "+0.2": 2.63}, "conductivity_over_the_bulk's_if_all_states_had_one_lifetime": 0.224}}, "density_of_states_at_the_chemical_potential_per_eV_and_atom_of_the_conductor": 0.71, "the_bulk's_density_of_states": 0.499, "work_function_eV": 3.96, "excess_energy_eV_per_atom": 1.56, "excess_energy_per_nominal_surface_J_m2": 3.35, "moments_in_the_atoms'_spheres_muB": "none"}, "RPBE": {"lengths_scaled_by": 1.009, "ballistic_conductance_along": {"[001]": {"in_quanta_of_2e2_over_h": 2.78, "per_area_of_the_cross_section_per_fOhm_m2": 0.371, "the_bulk's_per_fOhm_m2": 0.497, "over_the_bulk's": 0.747, "quanta_with_the_chemical_potential_shifted_by_eV": {"-0.2": 3.09, "-0.1": 2.73, "+0.1": 2.41, "+0.2": 2.62}, "percent_in_the_up_spin": 35, "conductivity_over_the_bulk's_if_all_states_had_one_lifetime": 0.37}}, "density_of_states_at_the_chemical_potential_per_eV_and_atom_of_the_conductor": 0.809, "the_bulk's_density_of_states": 0.529, "work_function_eV": 3.77, "excess_energy_eV_per_atom": 1.373, "excess_energy_per_nominal_surface_J_m2": 2.87, "moments_in_the_atoms'_spheres_muB": {"least": -0.02, "most": 0.17, "sum": 0.5}}, "PBEsol+SOC": {"lengths_scaled_by": 0.9956, "ballistic_conductance_along": {"[001]": {"in_quanta_of_2e2_over_h": 2.02, "per_area_of_the_cross_section_per_fOhm_m2": 0.276, "the_bulk's_per_fOhm_m2": 0.324, "over_the_bulk's": 0.853, "quanta_with_the_chemical_potential_shifted_by_eV": {"-0.2": 2.3, "-0.1": 2.99, "+0.1": 2.44, "+0.2": 2.27}, "conductivity_over_the_bulk's_if_all_states_had_one_lifetime": 0.339}}, "density_of_states_at_the_chemical_potential_per_eV_and_atom_of_the_conductor": 0.733, "the_bulk's_density_of_states": 0.335}}, "agreement_on_the_conductance_per_area": {"[001]": {"range_across_methods_as_percent_of_their_mean": 29, "it_is": "below the bulk's in every method"}}, "inside_the_wire": {"about": "In r²SCAN. The shares of the conductance along [001] weigh each state by its projections on the atoms' spheres, which favour d orbitals.", "a_bond_joins_atoms_of_the_ideal_cut_within_A": 3.16, "percent_of_the_bulk's_bonds_lost": 29, "mean_change_in_a_bond's_length_percent": -1.2, "widest_distance_across_between_nuclei_A": 7.3, "percent_of_atoms_that_lost_a_bond": 78, "percent_of_the_conductance_on_those": 86}, "structure_in_r²SCAN": {"repeat_A": [[5.0566, 0.0, 0.0]], "currents'_directions": {"[001]": [1.0, 0.0, 0.0]}, "atoms_A": [["Ta", 0.0, 4.756, 9.172], ["Si", 3.774, 4.031, 7.108], ["Si", 1.282, 4.031, 7.108], ["Ta", 2.528, 6.196, 7.809], ["Ta", 2.528, 3.058, 9.209], ["Ta", 0.0, 5.973, 6.147], ["Ta", 2.528, 6.036, 10.535], ["Ta", 0.0, 1.934, 7.703], ["Ta", 0.0, 7.411, 9.25], ["Ta", 2.528, 4.702, 5.005], ["Si", 1.203, 3.939, 11.39], ["Si", 3.854, 3.939, 11.39], ["Ta", 2.528, 2.098, 6.085], ["Ta", 0.0, 3.193, 5.073], ["Si", 1.153, 8.227, 6.948], ["Si", 3.904, 8.227, 6.948], ["Ta", 0.0, 1.968, 10.31], ["Ta", 0.0, 6.231, 11.679]], "their_moments_muB": [0.0, 0.0, 0.0, -0.11, -0.03, 0.1, 0.02, 0.35, 0.12, 0.01, 0.0, 0.0, 0.19, -0.12, -0.06, -0.06, 0.32, -0.01]}, "notes_on_the_results": {"doubts": ["It has moments in r²SCAN, unlike the bulk in these runs. r²SCAN tends to overestimate a metal's moments, so they may be too large or spurious.", "The methods differ by over half on the largest moment, which is part of their spread.", "In PBEsol the conductance changes by over half within 0.1 eV of the chemical potential, so a small error in the levels would move it much."]}, "run_times": ["r²SCAN relaxation of a bulk crystal, in VASP, 2 runs (6 atoms): 117 to 229 s each on 16 vCPUs (AMD EPYC, Intel Xeon).", "r²SCAN bands of a bulk crystal, in VASP (6 atoms): 368 s on 32 vCPUs (Intel Xeon).", "PBEsol relaxation of a bulk crystal, in VASP, 2 runs (6 atoms): 30 to 175 s each on 16 vCPUs (Intel Xeon).", "PBEsol bands of a bulk crystal, in VASP (6 atoms): 208 s on 32 vCPUs (Intel Xeon).", "RPBE relaxation of a bulk crystal, in VASP, 2 runs (6 atoms): 35 to 297 s each on 16 vCPUs (AMD EPYC, Intel Xeon).", "RPBE bands of a bulk crystal, in VASP (6 atoms): 155 s on 32 vCPUs (AMD EPYC).", "PBEsol bands with spin–orbit coupling of a bulk crystal, in VASP (6 atoms): 788 s on 32 vCPUs (Intel Xeon).", "PBEsol relaxation of a wire, in VASP, 2 runs (18 atoms): 277 to 459 s each on 32 vCPUs (AMD EPYC).", "r²SCAN relaxation of a wire, in VASP, 2 runs (18 atoms): 637 to 1,103 s each on 32 vCPUs (AMD EPYC).", "r²SCAN single point of a wire, in VASP, 5 runs (18 atoms): 369 to 1,094 s each on 32 vCPUs (AMD EPYC, Intel Xeon).", "r²SCAN relaxation of a wire, in VASP, which ended unfinished (18 atoms): 1,873 s on 32 vCPUs (AMD EPYC).", "r²SCAN bands of a wire, in VASP (18 atoms): 3,120 s on 32 vCPUs (Intel Xeon).", "r²SCAN single point of a bulk crystal, in VASP (6 atoms): 309 s on 16 vCPUs (Intel Xeon).", "PBEsol bands of a wire, in VASP (18 atoms): 1,094 s on 32 vCPUs (AMD EPYC).", "PBEsol single point of a wire, in VASP (18 atoms): 227 s on 32 vCPUs (AMD EPYC).", "PBEsol single point of a bulk crystal, in VASP (6 atoms): 86 s on 16 vCPUs (AMD EPYC).", "RPBE bands of a wire, in VASP (18 atoms): 1,042 s on 32 vCPUs (AMD EPYC).", "RPBE single point of a wire, in VASP (18 atoms): 173 s on 32 vCPUs (AMD EPYC).", "RPBE single point of a bulk crystal, in VASP (6 atoms): 67 s on 16 vCPUs (AMD EPYC).", "PBEsol bands with spin–orbit coupling of a wire, in VASP (18 atoms): 1,917 s on 32 vCPUs (Intel Xeon)."]}